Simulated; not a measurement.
{"material": "amorphous Ge₉Se₇₅S₁₆", "nominal_atomic_percent": {"Ge": 9.0, "S": 16.0, "Se": 75.0}, "how_its_cells_were_made": "A learned potential (a NEP) cooled 6 melts of about 100 atoms (starting temperature 1200 K) at 0.7 K/ps, under 0.3 GPa, and another, PET-MAD, annealed them. VASP, in r²SCAN+rVV10 without spin, then relaxed each glass's atoms and volume at 0 K. The melts were cooled under a load, which was chosen to bring six trial glasses near their measured densities. So fast a quench leaves more disorder than a real glass has, and the composition may really crystallise or unmix.", "cell": "Number 6 of 6. One cell's values scatter about the glass's.", "atoms_in_the_cell": {"Ge": 9, "S": 16, "Se": 75}, "structure": {"method": "A learned potential's quench, last relaxed in r²SCAN+rVV10 by our DFT code.", "cubic_cell_side_angstrom": 14.528, "positions_angstrom": {"Ge": [[12.06, 10.62, 1.13], [7.09, 9.38, 1.87], [5.28, 10.53, 3.98], [10.85, 11.43, 8.07], [9.89, 4.38, 10.94], [11.99, 8.91, 9.41], [10.19, 9.22, 3.62], [12.17, 13.88, 14.35], [5.27, 0.22, 14.24]], "S": [[9.97, 1.57, 4.65], [1.9, 14.36, 8.03], [11.58, 2.2, 13.05], [1.41, 6.49, 9.34], [8.55, 3.21, 9.5], [10.35, 11.13, 2.49], [11.7, 11.78, 13.8], [6.66, 11.78, 9.37], [13.52, 14.19, 4.83], [7.09, 11.35, 2.94], [11.35, 0.2, 12.42], [3.53, 8.3, 10.77], [3.29, 5.27, 6.09], [8.66, 4.41, 12.82], [12.19, 8.19, 3.71], [1.71, 4.07, 3.55]], "Se": [[6.98, 7.27, 13.69], [8.44, 5.12, 4.46], [9.14, 6.21, 14.01], [9.72, 6.59, 10.09], [1.42, 11.44, 13.56], [9.5, 11.86, 6.17], [8.9, 3.11, 5.75], [12.25, 8.35, 0.35], [14.21, 5.5, 0.09], [0.88, 8.4, 8.38], [7.78, 0.98, 11.92], [14.12, 10.95, 2.27], [8.83, 14.5, 1.56], [14.43, 4.92, 4.41], [9.85, 9.93, 9.63], [11.22, 5.07, 2.29], [12.83, 10.19, 7.59], [11.62, 6.66, 8.68], [6.04, 4.82, 1.45], [0.47, 0.98, 3.82], [8.31, 6.24, 6.5], [11.96, 4.82, 0.04], [8.68, 7.73, 2.55], [12.54, 3.69, 3.61], [3.81, 4.55, 0.67], [5.33, 3.34, 4.49], [14.5, 14.26, 0.16], [3.39, 12.78, 1.81], [9.11, 9.59, 5.73], [11.45, 8.31, 12.71], [3.51, 3.72, 11.61], [6.5, 5.37, 7.75], [6.39, 12.72, 13.61], [14.13, 1.51, 1.71], [3.89, 1.45, 11.1], [4.55, 6.6, 7.33], [6.32, 0.24, 6.32], [8.68, 14.42, 3.93], [3.22, 0.29, 13.01], [5.58, 8.46, 10.09], [12.07, 3.39, 11.25], [2.34, 3.77, 7.41], [8.54, 13.61, 13.06], [4.85, 13.12, 9.22], [13.3, 9.16, 11.36], [0.61, 12.58, 7.64], [9.74, 1.8, 8.35], [1.71, 11.59, 11.16], [0.44, 1.23, 8.87], [0.32, 0.57, 11.15], [0.35, 12.51, 5.3], [3.6, 10.67, 7.02], [2.08, 7.96, 13.97], [4.69, 0.3, 2.0], [11.48, 13.4, 9.24], [14.25, 12.81, 11.0], [11.16, 0.55, 1.62], [3.04, 10.09, 14.49], [5.97, 0.55, 8.62], [1.17, 3.87, 11.64], [7.39, 9.54, 14.03], [0.75, 3.52, 13.96], [9.25, 14.19, 9.31], [2.04, 8.97, 6.41], [4.97, 8.61, 2.58], [5.72, 10.0, 6.27], [4.51, 1.33, 5.25], [0.41, 4.91, 8.18], [6.31, 10.5, 11.09], [13.32, 10.01, 4.32], [3.7, 7.0, 12.62], [6.68, 2.05, 13.74], [6.57, 2.78, 2.48], [2.51, 5.72, 2.2], [3.43, 12.03, 4.02]]}}, "density": {"method": "The volume that VASP's r²SCAN+rVV10 gave after the learned potential's quench.", "known_error": "It was about 4% under the measured density in 32 chalcogenide glasses and films.", "g_per_cm3": 3.84}, "thermal_conductivity": {"method": "Calculated by the harmonic theory of Allen and Feldman, in r²SCAN+rVV10 without spin, by our plane-wave PAW DFT code. That relaxed the cell's atoms again at its volume, to 0.003 eV/Å, and found its force constants by perturbation theory, at 300 eV and Γ. They were interpolated to 4×4×4 wavevectors, with the long-ranged forces of the Born charges. A mode's diffusivity sums its couplings to the others by the heat flux, and we gave that sum's delta function a Gaussian's standard deviation of 0.38 meV, which is four spacings of the lower half of the modes. The modes have Bose–Einstein statistics, and the structure is frozen at every temperature. Anharmonicity, the long free paths of sound waves, any electrons' heat and a film's interfaces are left out.", "known_error": "It usually reads low, and it failed its check on changes. For about 35 chalcogenide glasses and films at room temperature, it gave a median of about 0.75 of the measured value, and 0.6 to 1.15 for eight in ten. Most bulk selenides read about 0.7, as did Ge₂Sb₂Te₅, the best-measured film, while one laboratory's films and two Te-rich glasses mostly read high. It followed the changes among bulk Ge–Ga–Se glasses, but among like tellurides it did worse than assuming none. Other temperatures are unchecked, and many such glasses soften or crystallise below 600 K.", "at_300_k_w_per_m_k": 0.133, "along_x_y_and_z_at_300_k_w_per_m_k": [0.108, 0.143, 0.147], "by_temperature_w_per_m_k": {"100 K": 0.123, "150 K": 0.128, "200 K": 0.131, "250 K": 0.132, "300 K": 0.133, "400 K": 0.133, "500 K": 0.134, "600 K": 0.134}}, "dielectric_response": {"method": "Perturbation theory in r²SCAN+rVV10 by our DFT code, on one shifted k-point, with the ions' part from the harmonic modes at Γ. One soft mode can dominate that part in a cell.", "known_error": "These weren't checked against measurements, and defect levels in a quenched cell's gap can inflate them. In 99 chalcogenide cells the electronic constant was a median 6% above that of a method in VASP, and the static one 9%.", "electronic_dielectric_constant": 6.7, "static_dielectric_constant": 7.98, "mean_born_charges_e": {"Ge": 2.49, "S": -0.65, "Se": -0.16}}, "run_times": ["r²SCAN+rVV10 relaxation, perturbation theory with a field and Allen–Feldman sums in our DFT code (100 atoms): 947 s on 16 vCPUs (AMD EPYC)."]}